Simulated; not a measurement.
{"material": "amorphous Ti₁₃Te₈₇ oxide", "nominal_atomic_percent": {"O": 66.67, "Te": 29.0, "Ti": 4.33}, "how_its_cells_were_made": "The learned potential PET-MAD-S 1.6 cooled 6 melts of about 100 atoms (starting temperature 2700 to 3300 K) at 59 to 72 K/ps, with its pressure corrected to DFT's, to 45% of their starting temperature, and then to 300 K in a few ps. VASP, in r²SCAN+rVV10 without spin, then relaxed each glass's atoms and volume at 0 K. Springs kept the hot anions from pairing. So fast a quench leaves more disorder than a real glass has, and the composition may really crystallise or unmix.", "cell": "Number 1 of 6. One cell's values scatter about the glass's.", "atoms_in_the_cell": {"O": 66, "Te": 29, "Ti": 4}, "structure": {"method": "A learned potential's quench, last relaxed in r²SCAN+rVV10 by our DFT code.", "cubic_cell_side_angstrom": 11.385, "positions_angstrom": {"O": [[1.45, 10.78, 2.97], [9.57, 5.1, 8.55], [0.84, 4.96, 7.42], [3.44, 4.56, 8.48], [6.69, 7.99, 9.07], [7.89, 10.93, 1.83], [7.2, 10.17, 4.13], [7.05, 7.65, 4.93], [10.53, 4.89, 5.01], [8.34, 2.86, 7.05], [5.9, 4.3, 7.73], [7.73, 3.04, 9.46], [8.78, 4.93, 0.35], [4.59, 8.82, 8.15], [3.21, 1.83, 3.85], [1.56, 2.5, 8.27], [10.43, 10.59, 0.84], [10.87, 6.99, 0.58], [8.65, 2.93, 4.36], [1.81, 2.44, 1.78], [0.33, 6.59, 9.42], [5.39, 10.45, 0.86], [6.03, 3.93, 0.21], [3.81, 7.11, 6.27], [5.68, 3.72, 4.46], [0.01, 0.25, 5.64], [1.79, 10.98, 8.11], [7.63, 9.2, 11.14], [3.81, 2.03, 11.08], [7.99, 5.59, 6.43], [4.38, 0.02, 9.07], [6.75, 1.46, 3.43], [0.93, 8.94, 0.45], [9.83, 1.55, 10.74], [2.8, 8.58, 4.07], [9.18, 1.62, 2.0], [4.31, 5.71, 10.61], [11.38, 2.61, 3.57], [2.21, 8.58, 9.68], [9.13, 8.95, 5.97], [6.09, 1.42, 7.35], [3.06, 0.08, 1.01], [2.45, 11.31, 5.57], [4.29, 10.86, 3.35], [3.65, 4.2, 1.41], [6.35, 1.31, 10.99], [3.47, 1.75, 7.0], [7.7, 5.44, 3.61], [10.37, 10.17, 3.41], [1.01, 1.64, 10.62], [8.1, 0.14, 6.17], [4.69, 9.97, 5.78], [0.15, 4.26, 0.48], [11.11, 9.91, 9.6], [7.06, 10.53, 8.51], [0.36, 7.99, 3.03], [4.11, 6.12, 3.63], [8.95, 8.34, 1.93], [10.94, 1.14, 8.02], [6.51, 6.91, 0.35], [3.35, 4.48, 5.68], [7.0, 5.58, 9.43], [0.23, 8.8, 7.05], [1.35, 2.77, 5.71], [9.51, 7.92, 8.55], [2.53, 6.91, 1.67]], "Te": [[10.44, 3.07, 5.25], [7.16, 9.19, 1.59], [4.89, 0.91, 1.02], [7.6, 2.81, 11.29], [3.03, 9.96, 2.23], [4.85, 5.54, 5.24], [3.4, 8.9, 6.67], [4.62, 1.78, 8.54], [2.43, 3.27, 0.2], [7.93, 1.06, 7.8], [4.18, 0.49, 5.03], [5.13, 5.46, 0.93], [1.91, 3.15, 3.68], [0.48, 10.09, 4.59], [10.14, 9.58, 7.83], [7.14, 3.47, 3.34], [1.5, 10.35, 9.95], [7.84, 7.16, 10.36], [8.35, 0.37, 3.52], [7.29, 9.43, 5.88], [2.06, 6.94, 3.47], [5.01, 5.71, 8.7], [8.6, 6.5, 4.89], [10.29, 5.29, 1.36], [10.78, 6.37, 7.81], [10.72, 1.06, 1.02], [5.72, 9.69, 9.48], [1.33, 7.24, 11.0], [11.21, 2.45, 9.37]], "Ti": [[1.39, 0.96, 6.96], [7.87, 4.41, 7.95], [2.25, 3.95, 7.18], [10.69, 8.96, 1.8]]}}, "density": {"method": "The volume that VASP's r²SCAN+rVV10 gave after the learned potential's quench.", "known_error": "It was 4% from the measured density (root mean square) in 45 oxide glasses and dense films.", "g_per_cm3": 5.57}, "thermal_conductivity": {"method": "Calculated by the harmonic theory of Allen and Feldman, in r²SCAN+rVV10 without spin, by our plane-wave PAW DFT code. That relaxed the cell's atoms again at its volume, to 0.003 eV/Å, and found its force constants by perturbation theory, at 500 eV and Γ. They were interpolated to 4×4×4 wavevectors, with the long-ranged forces of the Born charges. A mode's diffusivity sums its couplings to the others by the heat flux, and we gave that sum's delta function a Gaussian's standard deviation of 0.96 meV, which is four spacings of the lower half of the modes. The modes have Bose–Einstein statistics, and the structure is frozen at every temperature. Anharmonicity, the long free paths of sound waves, any electrons' heat and a film's interfaces are left out.", "known_error": "It usually reads low, and it failed its check on films. For about 55 bulk oxide glasses at room temperature, it gave a median 0.8 of the measured value, and 0.65 to 1.1 for eight in ten. About a quarter of those were measured as diffusivities, which we multiplied by our own heat capacities. For 19 oxide and nitride films the median was 0.8 too, but that range was 0.5 to 1.6, and it predicted the changes between one laboratory's films no better than assuming none. In–Zn and In–Ga–Zn oxides read 0.45 to 0.75, and no oxide of Hf or Zr could be checked. Other temperatures are nearly unchecked, and the cold values can be much lower still, as Si₃N₄'s was at 100 K.", "cautions": ["Some of these results are doubtful; see the notes after them."], "at_300_k_w_per_m_k": 0.61, "along_x_y_and_z_at_300_k_w_per_m_k": [0.586, 0.661, 0.584], "by_temperature_w_per_m_k": {"100 K": 0.348, "150 K": 0.449, "200 K": 0.521, "250 K": 0.573, "300 K": 0.61, "400 K": 0.658, "500 K": 0.686, "600 K": 0.702}, "notes_on_the_results": {"cautions": ["In this cell, some interpolated modes away from Γ are imaginary, and are left out."]}}, "dielectric_response": {"method": "Perturbation theory in r²SCAN+rVV10 by our DFT code, on a shifted 2×2×2 mesh, with the ions' part from the harmonic modes at Γ. One soft mode can dominate that part in a cell.", "known_error": "These weren't themselves checked against measurements. In 356 oxide cells both constants were a median 2% above those of a method in VASP, whose static constant erred by about 25% against measured oxides. That one was 1.6 to 1.8 times too high for five of nine films with much La or Zr, and only 0.4 to 0.6 of the four highest measured constants, those of Nb₂O₅, SrTa₂O₆, LaLuO₃ and a bismuth borate.", "electronic_dielectric_constant": 4.97, "static_dielectric_constant": 30.8, "mean_born_charges_e": {"O": -2.35, "Te": 4.6, "Ti": 5.43}}, "run_times": ["r²SCAN+rVV10 relaxation, perturbation theory with a field and Allen–Feldman sums in our DFT code (99 atoms): 633 s on 16 vCPUs (AMD EPYC)."]}